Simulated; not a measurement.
{"formula": "NbO2", "space_group": "I4_1/a", "property": "relaxed structure and ground state", "method": {"name": "revPBE+D3", "program": "dft", "in_general": "The crystal is relaxed with density functional theory in a plane-wave PAW code, using revPBE+D3, with spin. That is revPBE, a GGA functional, with the D3(BJ) correction for dispersion forces. DFT starts from a learned potential's guess (PET-MAD or PET-OMat) where that lies near the starting structure, and from the starting structure too where the guess goes far. A few collinear magnetic orders are tried wherever a moment survives, and the relaxation keeps the starting symmetry unless such an order lowers it. All this is at 0 K, for perfectly ordered crystals, without zero-point energy, spin–orbit coupling or a Hubbard U."}, "structure": {"origin_choice": 2, "cell": {"a": 13.694, "c": 6.012}, "sites": [["Nb", "16f", 0.113, 0.1235, 0.4735], ["Nb", "16f", 0.125, 0.3839, 0.2201], ["O", "16f", 0.013, 0.3736, -0.0144], ["O", "16f", 0.0269, 0.3763, 0.5055], ["O", "16f", 0.1249, 0.0235, 0.7482], ["O", "16f", 0.1254, 0.0127, 0.2569]], "relaxed_in": "revPBE+D3", "starting_structure": "a measured one from the Crystallography Open Database", "before_relaxation": {"space_group": "I4_1/a", "origin_choice": 2, "cell": {"a": 13.7, "c": 5.987}, "sites": [["Nb", "16f", 0.118, 0.125, 0.483], ["Nb", "16f", 0.125, 0.383, 0.234], ["O", "16f", 0.014, 0.37, 0.001], ["O", "16f", 0.029, 0.375, 0.501], ["O", "16f", 0.124, 0.03, 0.743], ["O", "16f", 0.132, 0.016, 0.253]]}}, "values": {"volume_Å3_per_atom": 11.74, "density_g_per_cm3": 5.89, "formation_energy_eV_per_atom": -2.399, "band_gap_eV": 0.5, "least_direct_gap_eV": 0.62, "magnetic_order": "none"}, "measured": ["Measured at an unlisted temperature: a = 13.700 Å and c = 5.987 Å (Arkiv foer Kemi 19, 435, 1962; COD 1538349). The relaxed volume is 0.3% larger. In the measured cell, the relaxed fractional coordinates put every atom within 0.11 Å of its measured place."], "notes_on_the_results": {"notes": ["Relaxed NbO₂: space group I4_1/a, 48 atoms in the primitive cell, 11.74 Å³ per atom, 5.89 g/cm³", "Neighbours: Nb1 has 6 O at 1.93 to 2.15 Å and 1 Nb at 2.68 Å [NbO₆ octahedron, uneven bonds, angles 79 to 100°]. Nb2 has 6 O at 1.92 to 2.19 Å and 1 Nb at 2.68 Å [NbO₆ octahedron, uneven bonds, angles 77 to 98°]. O1 has 3 Nb (1 at 2.00, 1 at 2.03 and 1 at 2.09 Å). O2 has 3 Nb (1 at 1.93, 1 at 2.13 and 1 at 2.18 Å). O3 has 3 Nb (1 at 1.92, 1 at 2.15 and 1 at 2.19 Å). O4 has 3 Nb (1 at 2.01 and 2 at 2.06 Å).", "Formation energy: −2.399 eV per atom, from bcc Nb (space group Im-3m) and O₂ molecules.", "Magnetism: no moments. No lower state came from starting with parallel or opposed spins.", "Band gap (revPBE+D3): 0.50 eV, indirect, from a point near k = (0, 0, 0.5) to Γ. The least direct gap is 0.62 eV, at Γ. Here k is in the reciprocal axes of the conventional cell."]}, "run_times": {"this_calculation": ["The learned potential PET-MAD, first guess at the structure, which DFT may not use (48 atoms): 16 s on 4 vCPUs (Intel Xeon).", "revPBE+D3 single point, 3 runs (48 atoms, 24 k-points): from 9 s (light settings) to 66 s (spin-polarised, light settings) on 4 vCPUs (AMD EPYC), summing to 2.1 min.", "revPBE+D3 single point, 2 runs (48 atoms): 11 s (96 k-points) and 13 s (81 k-points) on 16 vCPUs.", "revPBE+D3 relaxation (48 atoms, 45 k-points, 8 steps): 83 s on 16 vCPUs (Intel Xeon).", "revPBE+D3 single point with band energies, 2 runs (48 atoms, 45 k-points): 18 s (bands at 35 k-points) and 23 s (bands at 16 k-points) on 16 vCPUs.", "s-dftd3, D3 dispersion energies at several volumes (48 atoms): 1 s on 4 vCPUs (AMD EPYC).", "Together these used 49 vCPU-minutes."]}}